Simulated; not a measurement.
{"formula": "LaCrTe3", "space_group": "Pnma", "property": "band gap and magnetic moments under pressure", "method": {"name": "r²SCAN+rVV10, from cells of slightly less and more volume with the shape and atoms relaxed, at 0 K", "program": "dft", "known_error": "In our tests of r²SCAN on nine mostly stiff crystals without moments, the gap's dE/d ln V was on average 1.0 eV from the measured one and its dE/dP 7 meV per GPa, though a soft crystal's error per GPa can be many times that, and those tests say nothing of a magnet's slopes."}, "notes": ["The remaining notes are on the crystal's structure and ground state.", "The ground state's band edges weren't searched for again with spin–orbit coupling, so its gap with that may be too wide. The ground state's two gaps alone don't show whether spin–orbit coupling has inverted the bands.", "r²SCAN+rVV10 can choose the wrong magnetic order, or give one to a crystal that really has none."], "caution": "Some of these results are doubtful; see the notes after them.", "structure": {"cell": {"a": 8.817, "b": 4.276, "c": 14.819}, "sites": [["La", "4c", 0.1004, 0.25, 0.1713], ["Cr", "4c", 0.338, 0.25, 0.9494], ["Te", "4c", 0.1866, 0.25, 0.7888], ["Te", "4c", 0.345, 0.25, 0.503], ["Te", "4c", 0.4886, 0.25, 0.1086]], "relaxed_in": "r²SCAN+rVV10", "starting_structure": "a guess, made by putting other elements into another crystal's structure, and relaxing or resizing it with learned potentials"}, "values": {"gap_slope_with_pressure_meV_per_GPa": -11.7, "gap_slope_with_log_volume_eV": 0.71, "least_direct_gap_slope_with_log_volume_eV": 0.35, "log_moment_slope_with_log_volume": 0.54, "hydrostatic_bulk_modulus_GPa": 60.6}, "ground_state": {"method": "r²SCAN+rVV10", "program": "dft", "energy_above_hull_meV_per_atom": 0, "band_gap_eV": 0.2, "band_gap_with_spin_orbit_eV": 0.14, "magnetic_order": "antiferromagnetic"}, "notes_on_the_results": {"notes": ["With 1% less and more volume (steps of 0.01 in ln V), and the shape and atoms relaxed, in the same magnetic order, the pressure changes by +0.62 and −0.59 GPa, which is a bulk modulus of 60.6 GPa. Each 1% of volume changes a by 0.39%, b by 0.31% and c by 0.30%.", "The r²SCAN+rVV10 gap changes by −7 meV when squeezed and by +7 meV when stretched, so dE/d ln V is 0.71 eV and dE/dP is −11.7 meV per GPa.", "The least direct gap changes by −3 meV when squeezed and by +4 meV when stretched, so its dE/d ln V is 0.35 eV and its dE/dP is −5.8 meV per GPa.", "The integral of the spin density's size, which is 0.81 μB per atom, changes by −0.54% when squeezed and by +0.55% when stretched, so d ln m/d ln V is 0.54.", "A slope of under 1 eV in the volume is within the method's error, so even its sign is unsure.", "Spin–orbit coupling may invert the bands, and these values, which leave it out, could then be far off.", "The remaining notes are on the crystal's structure and ground state.", "Calculated moments can open a gap as narrow as this crystal's in one that is really a metal, as r²SCAN's do in TaSe₂, though a real gap may also be wider."]}, "run_times": {"this_property": ["r²SCAN+rVV10 relaxation in a fixed cell, 8 runs (40 atoms, 40 k-points, spin-polarised): from 1.9 min (3 steps) to 2.9 min (4 steps) on 16 vCPUs, summing to 18 min.", "r²SCAN+rVV10 single point with band energies, 3 runs (40 atoms, 40 k-points, bands at 54 k-points, spin-polarised): 3.4 to 4.2 min each on 16 vCPUs (AMD EPYC), summing to 12 min.", "Together these used 8.0 vCPU-hours."]}}